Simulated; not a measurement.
{"formula": "FrTiVF6", "space_group": "Imma", "property": "electric field gradients and quadrupole couplings", "method": {"name": "r²SCAN+U (U = 1.4 eV on Ti and 1 eV on V)", "program": "dft", "known_error": "In our tests on 74 crystals, none a known magnet or with a U, 83 quadrupole couplings lay typically 10% from the measured ones, but small ones can be far off, and in four salts with nearly degenerate d orbitals Fe's Mössbauer splittings were mostly 1.6 to 3 times too large."}, "notes": ["The gradients are for atoms at rest. Vzz is the tensor's principal value of largest size. A coupling is the size of eQVzz/h, for the isotope's tabulated quadrupole moment Q (Stone, IAEA, INDC(NDS)-0833, 2021). A site's number counts its element's sites in the structure's order.", "We haven't compared a gradient at Fr with measurement, so the known error doesn't cover it.", "The gradients are those of the magnetic state, whose order, uneven filling of the orbitals or slight distortion can give a site a gradient or an asymmetry that the structure's symmetry forbids. Where it makes a site's atoms differ, the largest is given. An NQR line leaves out the hyperfine field of that order, which would split it.", "The values leave out spin–orbit coupling.", "The remaining notes are on the crystal's structure and ground state.", "Nearly all the compounds of Fr from which the hull is built are copies of like elements' compounds, so a missing competing phase is likelier than usual.", "In our tests on five chlorides and bromides, the gap in r²SCAN with a U was up to 1.5 eV too narrow. We have tested no fluoride, whose gap may be several eV too narrow.", "r²SCAN+U can choose the wrong magnetic order, or give one to a crystal that really has none."], "caution": "Some of these results are doubtful; see the notes after them.", "values": {"sites": {"Fr": {"Vzz_1e21_V_per_m2": -3.83, "asymmetry": 0.66}, "Ti": {"Vzz_1e21_V_per_m2": 6.86, "asymmetry": 0.94, "isotope": "49Ti", "quadrupole_coupling_size_MHz": 41.0, "highest_NQR_line_MHz": 7.94}, "V": {"Vzz_1e21_V_per_m2": -2.28, "asymmetry": 0.3, "Vzz_axis": "towards a neighbouring F", "isotope": "51V", "quadrupole_coupling_size_MHz": 2.86, "highest_NQR_line_MHz": 0.607}, "F1": {"Vzz_1e21_V_per_m2": 5.67, "asymmetry": 0.47}, "F2": {"Vzz_1e21_V_per_m2": 5.98, "asymmetry": 0.15}, "F3": {"Vzz_1e21_V_per_m2": 5.49, "asymmetry": 0.23}}}, "structure": {"cell": {"a": 7.581, "b": 7.526, "c": 10.549}, "sites": [["Fr", "4e", 0, 0.25, 0.6203], ["Ti", "4a", 0, 0, 0], ["V", "4c", 0.25, 0.25, 0.25], ["F", "4e", 0, 0.25, 0.3252], ["F", "4e", 0, 0.25, 0.9311], ["F", "16j", 0.1892, 0.0495, 0.1216]], "relaxed_in": "r²SCAN+U (U = 1.4 eV on Ti and 1 eV on V)", "starting_structure": "a guess, made by putting other elements into another crystal's structure, with its cell estimated from like compounds, by learned potentials and a fit to DFT's volumes"}, "ground_state": {"method": "r²SCAN+U", "program": "dft", "energy_above_hull_meV_per_atom": 0, "magnetic_order": "ferromagnetic"}, "notes_on_the_results": {"notes": ["By Löwdin's projections, V's d orbitals hold 3.47 electrons, and dxy + dx²−y² − (dxz + dyz)/2 − dz² is −0.03, with z along the axis of Vzz. These counts move charge from anions to cations, so they compare only between sites with like neighbours, and to about 0.03 electron. A positive imbalance makes Vzz more positive, but uneven p orbitals, which aren't counted, often outweigh it.", "Where the asymmetry is near 1, Vzz's sign and axis say little.", "The remaining notes are on the crystal's structure and ground state.", "The electrons with a U may settle in several states, and this is the lowest that a search found in this cell."]}, "run_times": {"this_property": ["r²SCAN+U single point with electric field gradients (18 atoms, 192 k-points, spin-polarised): 41 s on 16 vCPUs (Intel Xeon).", "r²SCAN+U single point (18 atoms, 192 k-points, spin-polarised): 18 s on 16 vCPUs (AMD EPYC).", "Together these used 16 vCPU-minutes."]}}